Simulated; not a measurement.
{"formula": "C17H20O3", "space_group": "P-1", "property": "band gap", "method": {"name": "HSE06, without phonons or spin–orbit coupling, but for the values that name the coupling", "program": "dft", "known_error": "In our tests on crystals of molecules or rare-gas atoms, HSE06's gap was 2 to 4.6 eV narrower than our G₀W₀'s and 3.8 narrower than one measured band gap, though 0.3 above one edge of absorption."}, "notes": ["Coordinates of k are in the reciprocal axes of the conventional cell."], "structure": {"cell": {"a": 6.091, "b": 10.521, "c": 11.271, "alpha": 70.77, "beta": 83.77, "gamma": 79.46}, "sites": [["C", "2i", 0.0224, 0.1133, 0.2606], ["C", "2i", 0.0134, 0.9318, 0.8518], ["C", "2i", 0.0926, 0.3477, 0.098], ["C", "2i", 0.0845, 0.6538, 0.3867], ["C", "2i", 0.0813, 0.658, 0.5995], ["C", "2i", 0.1483, 0.2939, 0.4028], ["C", "2i", 0.1444, 0.2967, 0.6163], ["C", "2i", 0.1848, 0.218, 0.2011], ["C", "2i", 0.2018, 0.6348, 0.2701], ["C", "2i", 0.1754, 0.9974, 0.3507], ["C", "2i", 0.196, 0.6298, 0.4956], ["C", "2i", 0.2169, 0.0709, 0.0735], ["C", "2i", 0.2599, 0.2723, 0.5115], ["C", "2i", 0.2861, 0.2649, 0.2938], ["C", "2i", 0.3581, 0.1155, 0.153], ["C", "2i", 0.4048, 0.9954, 0.2745], ["C", "2i", 0.452, 0.3989, 0.8377], ["H", "2i", 0.0278, 0.3248, 0.0223], ["H", "2i", 0.0651, 0.0324, 0.8202], ["H", "2i", 0.0421, 0.5897, 0.8652], ["H", "2i", 0.1334, 0.8504, 0.6951], ["H", "2i", 0.1115, 0.9012, 0.3771], ["H", "2i", 0.144, 0.8608, 0.9096], ["H", "2i", 0.1731, 0.6421, 0.6814], ["H", "2i", 0.2239, 0.4103, 0.0582], ["H", "2i", 0.2011, 0.1425, 0.9781], ["H", "2i", 0.188, 0.0194, 0.4379], ["H", "2i", 0.2286, 0.2766, 0.7018], ["H", "2i", 0.2917, 0.9715, 0.0648], ["H", "2i", 0.2779, 0.4014, 0.8224], ["H", "2i", 0.373, 0.5907, 0.4989], ["H", "2i", 0.4374, 0.2334, 0.5127], ["H", "2i", 0.459, 0.8997, 0.2535], ["H", "2i", 0.4902, 0.6898, 0.0834], ["H", "2i", 0.5077, 0.1553, 0.1045], ["H", "2i", 0.4629, 0.9908, 0.6748], ["H", "2i", 0.4749, 0.4916, 0.8548], ["O", "2i", 0.108, 0.6439, 0.1772], ["O", "2i", 0.4247, 0.6107, 0.2764], ["O", "2i", 0.4815, 0.2821, 0.2794]], "relaxed_in": "r²SCAN+rVV10", "starting_structure": "a measured one from the Crystallography Open Database"}, "values": {"band_gap_eV": 4.2, "gap_type": "direct", "valence_top_at": "Γ", "conduction_bottom_at": "Γ", "least_direct_gap_eV": 4.2, "band_gap_with_spin_orbit_eV": 4.2}, "ground_state": {"method": "r²SCAN+rVV10", "program": "dft", "energy_above_hull_meV_per_atom": 153, "band_gap_eV": 3.04, "magnetic_order": "none"}, "notes_on_the_results": {"notes": ["The valence bands are as high at the zone-boundary point k = (0, 0, 0.5), to within 0.01 eV.", "Spin–orbit coupling doesn't change the gap in r²SCAN on this structure, and so is taken not to change HSE06's.", "The remaining notes are on the crystal's structure and ground state.", "Its volume ends 6% smaller than in the measured structure from which it began. The calculation leaves out thermal and zero-point expansion."]}, "run_times": {"this_property": ["HSE06 single point with band energies (80 atoms, 12 k-points, bands at 7 k-points): 73 s on 32 vCPUs (Intel Xeon).", "r²SCAN single point, 2 runs (80 atoms): 19 s (16 k-points) and 39 s (72 k-points) on 16 vCPUs (Intel Xeon).", "r²SCAN single point with band energies, 2 runs (80 atoms, 16 k-points): 33 s (bands at 36 k-points) and 49 s (bands at 81 k-points) on 16 vCPUs (Intel Xeon).", "r²SCAN+SOC single point with band energies (80 atoms, 16 k-points, with a search for the band edges over many further k-points): 53 s on 16 vCPUs (Intel Xeon).", "Together these used 90 vCPU-minutes.", "Of these, the runs added for a study of the band edges with spin–orbit coupling (methods run: r²SCAN, r²SCAN+SOC) used 51 vCPU-minutes.", "A calculation may also rest on runs that weren't added for it."]}}